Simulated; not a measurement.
{"formula": "CsCrCl3", "space_group": "C2/c", "property": "core-level shift in X-ray photoemission", "of": {"line": "Cs 3d", "reference": "caesium, in space group 229"}, "method": {"name": "r²SCAN without a U or spin–orbit coupling, with a core electron taken out of one atom in a supercell of 50 atoms, and the valence electrons relaxed (ΔSCF). Our own script subtracts the reference crystal's result", "program": "VASP 6.6.1, with our DFT code and pydefect 0.10.1 for a charged supercell's images", "known_error": "Our only tests on magnets were ten lines of Fe, Co, Ni, NiO, Co₃Sn₂S₂, CuBi₂O₄ and VN (to which r²SCAN gives moments), of which divalent Cu's lay 1.5 eV below the measured one, and the others from 0.7 below to 0.4 above, while in ionic oxides without moments most lines were about 1 eV too high."}, "notes": ["The hole leaves the supercell charged. The screening part includes a correction of +0.57 eV for its periodic images, with the electrons' permittivity of 3.1 to 3.4 that our DFT code gives in PBEsol+U.", "Counted from the valence band's top, as the known error's measurements of such crystals are too, a shift tells as much of that top as of the atom's charge. Counted from the Fermi level, as most spectra are, the line would lie higher by up to that top's real distance from the conduction band. The top is r²SCAN's, whose error differs between kinds of state, so a small shift between two crystals with unlike tops may be the functional's.", "A positive shift is a higher binding energy than the reference's. The initial-state part is from the level's depth in the ground state, and the screening part is positive where the hole is screened less well than in the reference. Satellites, vibrations and surfaces are left out.", "The level's depth is from the crystal's own cell, and the screening part from two runs of the supercell with the same settings, with the hole and without. There the hole's atom is a species of its own, and the others may have softer PAW files.", "The reference was calculated at its measured structure.", "The remaining notes are on the crystal's structure and ground state.", "In our tests on five chlorides and bromides, the gap in r²SCAN with a U was up to 1.5 eV too narrow.", "r²SCAN+U+rVV10 can choose the wrong magnetic order, or give one to a crystal that really has none.", "With a U, an order of the d orbitals can distort a crystal far more than it really does."], "structure": {"cell": {"a": 7.249, "b": 12.277, "c": 6.157, "beta": 92.75}, "sites": [["Cs", "4e", 0, 0.3367, 0.25], ["Cr", "4a", 0, 0, 0], ["Cl", "4e", 0, 0.8464, 0.25], ["Cl", "8f", 0.2431, 0.0842, 0.2181]], "relaxed_in": "r²SCAN+U+rVV10 (U = 1 eV on Cr)", "starting_structure": "a calculated one from the Materials Project"}, "values": {"binding_energy_from_the_valence_band_top_eV": 725.29, "binding_energy_shift_eV": -1.31, "initial_state_part_eV": -2.75, "screening_part_eV": 1.44, "counted_from": "the valence band's top", "reference_counted_from": "the Fermi level"}, "ground_state": {"method": "r²SCAN+U+rVV10", "program": "our DFT code", "energy_above_hull_meV_per_atom": 0, "magnetic_order": "antiferromagnetic"}, "notes_on_the_results": {"notes": ["The spins were started in the crystal's antiferromagnetic order, but without its U. The reference, caesium, is calculated with no moments allowed, so any shift includes what the moments themselves do.", "The remaining notes are on the crystal's structure and ground state.", "The crystal's relaxation began in space group P6_3/mmc with 10 atoms in the primitive cell, and didn't keep that symmetry."]}, "run_times": {"this_property": ["Our DFT code, PBEsol+U DFPT permittivity and Born charges with their ground state (10 atoms, 120 k-points, further k-points of its own for the field's response, spin-polarised): 1.8 min on 16 vCPUs (Intel Xeon).", "pydefect, image-charge correction: 1 s on 4 vCPUs (Intel Xeon).", "Its runs, timed or not, include those on its reference."]}}